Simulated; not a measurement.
{"formula": "FeTiO3", "space_group": "P1", "property": "band gap", "method": {"name": "HSE06, without phonons or spin–orbit coupling", "program": "dft", "known_error": "In our tests on 44 magnetic insulators of 3d metals, HSE06 missed the measured gap, mostly an edge of absorption, by 0.7 eV on average, and was usually too wide."}, "notes": ["Whether the gap is direct is judged in the zone of the magnetic cell, which is twice as large as the crystal's primitive cell and folds its bands.", "The remaining notes are on the crystal's structure and ground state.", "The crystal's structure is within 0.1 Å of space group P-1.", "r²SCAN+U can choose the wrong magnetic order, or give one to a crystal that really has none.", "With a U, an order of the d orbitals can distort a crystal far more than it really does."], "caution": "The crystal's structure or ground state is in some doubt; see the notes after the results.", "structure": {"cell": {"a": 5.078, "b": 5.108, "c": 5.515, "alpha": 116.76, "beta": 90.01, "gamma": 119.75}, "sites": [["Fe", "1a", 0, 0, 0], ["Fe", "1a", 0.2949, 0.5789, 0.8706], ["Ti", "1a", 0.501, 0.9979, 0.497], ["Ti", "1a", 0.7912, 0.5811, 0.374], ["O", "1a", 0.0818, 0.7764, 0.1919], ["O", "1a", 0.2027, 0.8017, 0.6663], ["O", "1a", 0.426, 0.5145, 0.2059], ["O", "1a", 0.585, 0.4562, 0.6677], ["O", "1a", 0.6946, 0.1242, 0.2058], ["O", "1a", 0.8633, 0.0686, 0.6753]], "relaxed_in": "r²SCAN+U (U = 2.5 eV on Fe and 1.4 eV on Ti)", "starting_structure": "a measured one from the Crystallography Open Database"}, "values": {"band_gap_eV": 2.5, "gap_type": "indirect", "least_direct_gap_eV": 2.57, "sizes_of_the_largest_moments_within_atomic_spheres_μB": {"Fe": 3.43}}, "measured": ["Measured on FeTiO3 (ilmenite, R-3): ordered moment 4 μB (for Fe).", "Measured on FeTiO3 (R-3): ordered moment 4 μB (for Fe, approximate, neutron diffraction)."], "ground_state": {"method": "r²SCAN+U", "program": "dft", "energy_above_hull_meV_per_atom": 0, "band_gap_eV": 1.99, "magnetic_order": "antiferromagnetic"}, "notes_on_the_results": {"notes": ["The remaining notes are on the crystal's structure and ground state.", "The crystal's relaxation began in space group R-3 with 10 atoms in the primitive cell, and didn't keep that symmetry.", "One compound that might be among its lowest competing phases, Fe₁₅Ti₁₃O₄₂ (from the Materials Project, space group P1, with 70 atoms in its primitive cell), went uncalculated, so the energy above the hull may be too low."]}, "run_times": {"this_property": ["HSE06 single point with band energies (20 atoms, 32 k-points, bands at 1 k-point, spin-polarised): 16 min on 16 vCPUs (AMD EPYC)."]}}